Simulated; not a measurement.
{"formula": "CsAgO", "space_group": "I4/mmm", "property": "point defect", "of": {"defect": "interstitial O"}, "method": {"name": "r²SCAN+rVV10 supercell at one k-point, searched from several starting structures in PBEsol, corrected for its size, and set against HSE06's band edges", "program": "VASP 6.6.1, with our DFT code for the band edges and the permittivity, and pydefect 0.10.1 for the correction"}, "notes": ["Charges from 0 to −2 were calculated, in a supercell of 48 atoms whose images lie 11.8 Å apart. There, at one mean-value k-point, away from Γ, VASP relaxed seven defect structures with PBEsol, and then, with r²SCAN+rVV10, the best at each charge that the defect held. A relaxation stops, often at its first step in the second functional, once it is predicted to gain under 4 meV more in the first or 8 meV in the second, and that gain is counted. One that runs out of steps may have up to 50 meV left. The size correction (after Kumagai and Oba) uses a static permittivity of 6.4 to 7.0 by axis.", "The remaining notes are on the crystal's structure and ground state.", "A measured crystal that otherwise matches it is reported with a distortion to a lower symmetry, which the calculated one lacks.", "r²SCAN+rVV10 puts Cu's and Ag's filled d levels too high, so such a compound's gap is typically 0.8 to 1.5 eV too narrow, and can close."], "caution": "Some of these results are doubtful; see the notes after them.", "structure": {"cell": {"a": 10.131, "c": 6.129}, "sites": [["Cs", "8i", 0.3036, 0, 0], ["Ag", "8h", 0.3572, 0.3572, 0], ["O", "8j", 0.2144, 0.5, 0]], "relaxed_in": "r²SCAN+rVV10", "starting_structure": "a measured one from the Crystallography Open Database"}, "values": {"host_band_gap_eV": 2.75, "stable_charges": [0, -1, -2], "further_charges_may_be_stable": true, "transition_levels": [{"charges": "0/-1", "above_valence_band_eV": 1.1, "below_conduction_band_eV": 1.64}, {"charges": "-1/-2", "above_valence_band_eV": 2.4, "below_conduction_band_eV": 0.35}], "formation_energy_with_fermi_level_at_valence_band_top_eV": {"0": 1.75, "-1": 2.85, "-2": 5.25}, "formation_energy_with_fermi_level_in_mid_gap_eV": 1.48, "growth_for_these_energies": {"favours_the_defect": "most", "chemical_potentials_from_elements_at_0_K_eV": {"O": -1.1}, "in_equilibrium_with": ["O₂ gas at 1000 K and 1 bar"]}, "opposite_growth": {"chemical_potentials_from_elements_at_0_K_eV": {"O": -1.38}, "in_equilibrium_with": ["elemental Ag", "solid Cs₃AgO₂ (structure by analogy)"], "adds_to_formation_energy_eV": 0.28}, "unpaired_electrons": {"0": 0, "-1": 1, "-2": 0}}, "ground_state": {"method": "r²SCAN+rVV10", "program": "our DFT code", "energy_above_hull_meV_per_atom": 0, "magnetic_order": "none"}, "notes_on_the_results": {"notes": ["Aligned by the mean electrostatic potential, HSE06's valence-band top lies 0.71 eV below r²SCAN+rVV10's, and its conduction-band bottom 0.26 eV above r²SCAN+rVV10's, whose gap is 1.77 eV with the supercell's settings. Unless it is said below, a deep level stays put while those edges move, so its depth changes by that edge's shift.", "At a charge of −2, it has 4 Ag at 2.89 Å and 4 Cs at 2.96 Å. At a charge of −1, with one unpaired electron and 86% of the atoms' spin on one O, it has 4 Ag at 2.88 Å and 4 Cs at 3.09 Å. At a charge of 0, it has 1 O at 1.49 Å, and one O atom has moved 0.8 Å away from it.", "From its element at 0 K, whatever else that would form, it costs 1.10 eV less.", "At a charge of 0 the defect can capture an electron from the conduction-band bottom, which frees 1.64 eV. Its luminescence isn't settled, since with the atoms held the charge of −1 didn't stay on the defect, so these numbers are only for information. The atoms then rearrange, by 26.4 amu^½ Å in mass-weighted distance, and give 1.89 eV to phonons, which is more than that, so it gives off no light. Of that relaxation, 0.07 eV is the correction for the cell's size, mostly for the ions' polarisation beyond it. The motion and its forces are only those within the cell. An atom moves by 1.5 Å or more, so that distance is too long if a like site lies nearer. By the forces that set off that motion, the phonons' mean energy is 7 meV, and so the Huang–Rhys factor is 272. The two states' parabolas cross 0.01 eV up, which is the classical barrier to capture without light. Any error in HSE06's gap passes into these energies.", "No run was made at a positive charge, since the search stops where PBEsol shows no level of the defect's own for more holes, so such a state isn't ruled out.", "O₂ is taken as no richer than at 1000 K and 1 bar, and all else is at 0 K. With the Fermi level less than 0.12 eV below the conduction-band bottom its energy is below zero, so it would form until it had pushed the Fermi level back.", "Each charge's spin was chosen at a k-point that splits degenerate levels, and in PBEsol unless another came close there, so a higher one may be the true one. Only its likeliest places were calculated, so a lower one may have been missed. Only the nearest neighbours are listed, so longer bonds may be left out. HSE06 often makes so wide a gap too narrow, by a few tenths of an eV or, in the widest, by over 2 eV, so levels may lie further from one edge or both than is given, and one just inside the true gap may be missed. The edges' error also passes into the formation energies of charged states, and of those with a shallow or localised carrier.", "The remaining notes are on the crystal's structure and ground state.", "The crystal's relaxation began in space group I4/m with 12 atoms in the primitive cell, and ended within 0.03 Å of the higher symmetry of space group I4/mmm.", "Learned potentials relaxed some other structures of this formula and put them higher, and DFT didn't calculate them, so one may still be lower."], "on_the_method": {"known_error": "This sort of defect wasn't checked systematically, but donors' levels deeper than 0.1 eV were 0.4 eV from measured ones on average, and anion vacancies' 0.6 eV; formation energies were 0.5 eV off for Schottky and Frenkel pairs, nearly all in halides, and a like calculation of neutral oxygen vacancies was 0.8 eV off."}}, "run_times": {"this_property": ["Our DFT code, r²SCAN single point, 2 runs (12 atoms): 8 s (32 k-points) and 17 s (160 k-points) on 4 vCPUs (AMD EPYC).", "Our DFT code, r²SCAN single point with band energies, 2 runs (12 atoms, 32 k-points): 7 s (bands at 3 k-points) and 16 s (bands at 34 k-points) on 4 vCPUs (AMD EPYC).", "Our DFT code, HSE06 single point (12 atoms, 45 k-points): 41 s on 16 vCPUs (AMD EPYC).", "Our DFT code, r²SCAN single point with band energies (12 atoms, 81 k-points, bands at 4 k-points): 13 s on 4 vCPUs (AMD EPYC).", "Our DFT code, r²SCAN DFPT Γ-point phonons, permittivity and Born charges with their ground state (12 atoms, 45 k-points, further k-points of its own for the field's response): 34 s on 16 vCPUs (AMD EPYC).", "pydefect, finite-size charge corrections, 7 runs: 2 s each on 4 vCPUs (Intel Xeon), summing to 14 s.", "Its runs, timed or not, include those on the perfect crystal, and any on an element, but not those behind its hull of competing phases."]}}